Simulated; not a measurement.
{"formula": "SrLaMgTaO6", "space_group": "Pc", "property": "point defect", "of": {"defect": "Al on Mg's site"}, "method": {"name": "r²SCAN supercell at one k-point, searched from several starting structures in PBEsol, corrected for its size, and set against HSE06's band edges", "program": "VASP 6.6.1, with our DFT code for the band edges and the permittivity, and pydefect 0.10.1 for the correction"}, "notes": ["Charges from +1 to −1 were calculated, in a supercell of 80 atoms whose images lie 11.3 Å apart. There, at one mean-value k-point, away from Γ, VASP relaxed eleven defect structures with PBEsol, and then, with r²SCAN, the best at each charge that the defect held. A relaxation stops, often at its first step in the second functional, once it is predicted to gain under 4 meV more in the first or 8 meV in the second, and that gain is counted. One that runs out of steps may have up to 50 meV left. The size correction (after Kumagai and Oba) uses a static permittivity of 23 to 25 by axis.", "Only the nearest neighbours are listed, so longer bonds may be left out. In such a compound of Ta, HSE06's gap may be too wide as well as too narrow, and the levels' depths err with it. The edges' error also passes into the formation energies of charged states, and of those with a shallow or localised carrier.", "The remaining notes are on the crystal's structure and ground state.", "In a wide-gap oxide of Ti, V, Nb, Ta, Mo or W, the gap in r²SCAN is typically 0 to 15% below the measured edge of absorption, by our tests."], "caution": "Some of these results are doubtful; see the notes after them.", "values": {"host_band_gap_eV": 5.8, "stable_charges": [1, 0], "further_charges_may_be_stable": true, "transition_levels": [{"charges": "+1/0", "above_valence_band_eV": 4.95, "below_conduction_band_eV": 0.85, "kind": "electron localised at the defect"}], "formation_energy_with_fermi_level_at_valence_band_top_eV": {"+1": -3.71, "0": 1.25}, "formation_energy_with_fermi_level_in_mid_gap_eV": -0.81, "growth_for_these_energies": {"favours_the_defect": "most", "chemical_potentials_from_elements_at_0_K_eV": {"Al": -1.61, "Mg": -1.45}, "in_equilibrium_with": ["elemental Ta", "solid Sr₃MgTa₂O₉ from our own calculations", "solid LaAlO₃ from the Materials Project", "solid La₃TaO₇ from the Materials Project", "solid LaTaO₄ from the Materials Project"]}, "unpaired_electrons": {"+1": 0, "0": 1}, "capture_of_a_carrier": {"charge_before": 0, "captures": "hole", "zero_phonon_line_eV": 4.95, "relaxation_energy_eV": 1.05, "mean_phonon_energy_meV": 67, "huang_rhys_factor": 15.7, "classical_barrier_to_nonradiative_capture_eV": 3.64, "emission_peak_if_radiative_eV": 3.91, "emission_width_at_300_K_eV": 0.67}}, "structure": {"cell": {"a": 5.629, "b": 5.666, "c": 9.751, "beta": 125.24}, "sites": [["Sr", "2a", 0, 0.2248, 0], ["La", "2a", 0.4856, 0.2854, 0.4982], ["Mg", "2a", 0.2448, 0.248, 0.7501], ["Ta", "2a", 0.7448, 0.247, 0.2497], ["O", "2a", 0.0004, 0.4804, 0.7882], ["O", "2a", 0.068, 0.0427, 0.2914], ["O", "2a", 0.4407, 0.4652, 0.2169], ["O", "2a", 0.5013, 0.0345, 0.7092], ["O", "2a", 0.5651, 0.2691, 0.0067], ["O", "2a", 0.9074, 0.2355, 0.4943]], "relaxed_in": "r²SCAN", "starting_structure": "a calculated one from the Materials Project"}, "ground_state": {"method": "r²SCAN", "program": "our DFT code", "energy_above_hull_meV_per_atom": 0, "magnetic_order": "none"}, "notes_on_the_results": {"notes": ["Aligned by the mean electrostatic potential, HSE06's valence-band top lies 0.75 eV below r²SCAN's, and its conduction-band bottom 0.41 eV above r²SCAN's, whose gap is 4.65 eV with the supercell's settings. These values leave out spin–orbit coupling, which narrows the ground state's gap by 0.04 eV. Unless it is said below, a deep level stays put while those edges move, so its depth changes by that edge's shift.", "At the level (+1/0) the electron is localised on a single Ta (one with 6 O neighbours). Its energy is taken from the orbital that it fills, in the distorted cell with that orbital empty, since r²SCAN would spread it out, and moves with the conduction-band bottom from r²SCAN to HSE06. It isn't known whether the defect can turn negative, since no starting structure put a second electron into the first one's distortion.", "At a charge of +1, it has 6 O at 1.97 Å, where Mg had 6 O at 2.09 Å. At a charge of 0 the defect has the localised electron. 59% of its orbital is on one Ta, with 16% on one La nearby. The Ta's 6 bonds to O, of 1.98 to 2.05 Å, lengthen by between 0.03 and 0.07 Å.", "At a charge of 0 the defect can capture a hole from the valence-band top, which frees 4.95 eV. The atoms then move, by 2.9 amu^½ Å in mass-weighted distance, and give 1.05 eV to phonons, so the emission peaks at 3.91 eV. Of that relaxation, 0.36 eV is the correction for the cell's size, mostly for the ions' polarisation beyond it. The motion and its forces are only those within the cell. By the forces that set off that motion, the phonons' mean energy is 67 meV, and so the Huang–Rhys factor is 16. That makes the band 0.62 eV wide at half its height in the cold, and 0.67 eV at 300 K. The two states' parabolas cross 3.6 eV up, which is the classical barrier to capture without light. Any error in HSE06's gap passes into these energies. Stiff modes rule the phonons' mean energy, so the Huang–Rhys factor is a lower bound. The hole is taken from its band's edge, though by this method it first traps itself in this crystal, by 0.72 eV, which would lower the zero-phonon line by as much. In our tests in GaN, this method's emission peaks were 0.15 to 0.9 eV too low.", "Much of the conduction-band bottom lies on La, whose 4f levels r²SCAN misplaces, so the defect's levels are less sure than usual.", "These further numbers aren't settled. A state at a charge of −1 isn't counted, since this method can't put a further, loosely held electron on the same footing as the trapped first one. If it is counted, then by r²SCAN's own states, at +1, 0 and −1, without the trapped one, (0/−1) lies 0.42 eV below the conduction-band bottom.", "By this method an electron also traps itself in the perfect crystal, by 0.68 eV, so no more than the rest of its depth binds it to the defect.", "O₂ is taken as no richer than at 1000 K and 1 bar, and all else is at 0 K. With the Fermi level less than 3.71 eV above the valence-band top its energy is below zero, so it would form until it had pushed the Fermi level back."], "on_the_method": {"known_error": "Twenty donors' levels were 0.15 eV from measured ones on average, but the seven deeper than 0.1 eV were 0.4 off and the worst 1.4; formation energies were 0.5 eV off for Schottky and Frenkel pairs, nearly all in halides, and a like calculation of neutral oxygen vacancies was 0.8 eV off."}}, "run_times": {"this_property": ["Our DFT code, r²SCAN single point (20 atoms, 36 k-points): 13 s on 4 vCPUs (Intel Xeon).", "Our DFT code, HSE06 single point with band energies (20 atoms, 24 k-points, bands at 2 k-points): 91 s on 16 vCPUs (AMD EPYC).", "Our DFT code, r²SCAN single point with band energies (20 atoms, 80 k-points, bands at 4 k-points): 25 s on 4 vCPUs (Intel Xeon).", "Our DFT code, r²SCAN DFPT Γ-point phonons, permittivity and Born charges with their ground state (20 atoms, 36 k-points, further k-points of its own for the field's response): 65 s on 16 vCPUs (AMD EPYC).", "pydefect, finite-size charge corrections, 17 runs: 2 to 3 s each on 4 vCPUs, summing to 38 s.", "Its runs, timed or not, include those on the perfect crystal, and any on an element, but not those behind its hull of competing phases."]}}